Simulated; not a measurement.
{"formula": "ErYO2(OH)2", "space_group": "Pm", "property": "refractive index and optical absorption", "method": {"name": "r²SCAN by independent particles, moved to HSE06's gap, without excitons, local fields, phonons or spin–orbit coupling", "program": "our DFT code", "known_error": "We have no test with 4f electrons held in the core, and in our tests on 54 other crystals with direct gaps over 1.2 eV, it missed the refractive index measured below the gap by 3% on average."}, "notes": ["The 4f electrons of Er are held in the core, so every transition from or to them is missing, and the real crystal can absorb light below these onsets.", "The remaining notes are on the crystal's structure and ground state.", "Er is calculated as trivalent, with its 4f electrons held in the core, so their moment and levels are left out. Its PAW file is pslibrary's, regenerated with an added f projector that was set by agreement with VASP.", "The gap in r²SCAN is usually too narrow, but the 4f levels that are left out, above all Pr's and Tb's, can really lie inside a wide gap, and make the real one narrower still."], "values": {"refractive_index_at_long_wavelengths": 1.83, "electronic_permittivity": 3.34, "refractive_index_at_589_nm": 1.85, "refractive_index_at_589_nm_by_polarisation": {"perpendicular to the ab plane": 1.82, "along b": 1.87, "along a": 1.87}, "birefringence_at_long_wavelengths": 0.048, "birefringence_at_589_nm": 0.05, "abbe_number": 52, "onset_of_direct_absorption_at_1_per_μm_eV": 6.27, "onset_above_band_gap_eV": 0.53, "onset_of_direct_absorption_at_10_per_μm_eV": 6.64, "direct_absorption_at_589_nm_per_μm": 0, "efficiency_of_an_ideal_solar_cell_0.5_μm_thick_by_direct_absorption_percent": 0.0}, "structure": {"cell": {"a": 4.28, "b": 3.608, "c": 5.923, "beta": 109.04}, "sites": [["Er", "1a", 0, 0, 0], ["Y", "1b", 0.3354, 0.5, 0.6222], ["O", "1a", 0.4149, 0, 0.3697], ["O", "1a", 0.4355, 0, 0.8658], ["O", "1b", 0.9028, 0.5, 0.763], ["O", "1b", 0.9151, 0.5, 0.246], ["H", "1a", 0.6443, 0, 0.3813], ["H", "1b", 0.6824, 0.5, 0.2241]], "relaxed_in": "r²SCAN", "starting_structure": "a calculated one from the Open Quantum Materials Database"}, "ground_state": {"method": "r²SCAN", "program": "our DFT code", "energy_above_hull_meV_per_atom": 1, "magnetic_order_without_4f_moments": "none"}, "notes_on_the_results": {"notes": ["Every transition is moved up by 1.00 eV, which makes the least direct gap 5.80 eV, as in HSE06. The band gap in HSE06 is 5.74 eV, and without phonons nothing is absorbed between the two.", "The transition across r²SCAN's least direct gap, at Γ, is weak: its Kane energy 2|p|²/m is 0.66 eV, as a mean over polarisations. The first transition at that point whose mean Kane energy is 1 eV or more lies 0.47 eV higher.", "Direct absorption that is under 1 per μm, but can still matter in a thick piece, begins at the least direct gap of 5.80 eV.", "Some polarisation reaches 1 per μm at 5.86 eV, and at 6.52 eV all of them do, a spread of 0.66 eV. The first polarisation lies along a and the last nearly perpendicular to the ab plane, 84° apart.", "Up to 13 eV, the mean ε₂, smoothed by 0.1 eV, has peaks of 4.7 at 9.7 eV and 5.6 at 11.8 eV.", "The onsets share the error of HSE06's gap. In our tests on crystals other than halides to which it gave 4 to 6 eV, HSE06 missed 14 measured band gaps by 0.4 eV on average, nearly always too narrow, and 28 edges of absorption by as much, either way."]}, "run_times": {"this_property": ["Our DFT code, HSE06 single point with band energies (8 atoms, 75 k-points, bands at 2 k-points): 13 s on 16 vCPUs (AMD EPYC).", "Our DFT code, r²SCAN single point with independent-particle optics (8 atoms, 200 k-points, 100-point k-mesh for the optics, 56 bands, k·p interpolation between the k-points): 54 s on 4 vCPUs (Intel Xeon).", "Our DFT code, r²SCAN single point with independent-particle optics (8 atoms, 200 k-points, 1 k-point for the optics, 25 empty bands): 22 s on 4 vCPUs (Intel Xeon).", "Together these used 8.5 vCPU-minutes."]}}